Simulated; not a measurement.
{"formula": "Sr4P2O", "space_group": "I4/mmm", "property": "dielectric response", "method": {"name": "r²SCAN perturbation theory for the field, and r²SCAN+rVV10 finite displacements for the vibrations, at 0 K", "program": "dft", "known_error": "In our tests against measurements, in r²SCAN, electronic permittivities of main-group and closed-shell compounds were typically 4% too high (65 crystals), and static ones from 20 to 40 were 16% off (20, mostly measured at room temperature)."}, "notes": ["The indices and the reflectance, at normal incidence, hold well below the gap and above the vibrations, and the polarisability is by Clausius and Mossotti's relation. A single permittivity is a mean over directions, and the single index and the reflectance follow from the mean electronic permittivity. The principal indices are listed lowest first, and the birefringence is their spread.", "Tensors have x along a and y in the plane of a and b, and a Born tensor is that of the atom at its site's listed position, with a row for each direction of the field. An element's sites are numbered in the structure's order.", "The listed frequencies are harmonic, at Γ and transverse, with each degenerate set given once. Stability away from Γ wasn't calculated.", "The remaining notes are on the crystal's structure and ground state.", "The gap in r²SCAN+rVV10 is typically 20 to 30% too narrow, by our tests."], "structure": {"cell": {"a": 4.785, "c": 15.935}, "sites": [["Sr", "4c", 0, 0.5, 0], ["Sr", "4e", 0, 0, 0.1748], ["P", "4e", 0, 0, 0.3648], ["O", "2a", 0, 0, 0]], "relaxed_in": "r²SCAN+rVV10", "starting_structure": "a calculated one from the Materials Project"}, "values": {"static_permittivity": 32.1, "electronic_permittivity": 6.33, "ionic_permittivity": 25.8, "refractive_index": 2.52, "principal_refractive_indices": [2.458, 2.544, 2.544], "birefringence": 0.087, "reflectance_below_the_gap": 0.186, "electronic_polarisability_Å3_per_formula_unit": 27.9, "static_permittivity_tensor": [[31.3, 0, 0], [0, 31.3, 0], [0, 0, 33.8]], "electronic_permittivity_tensor": [[6.47, 0, 0], [0, 6.47, 0], [0, 0, 6.04]], "born_charges_e": [{"site": "Sr1", "mean": 2.36, "tensor": [[2.69, 0, 0], [0, 2.25, 0], [0, 0, 2.15]]}, {"site": "Sr2", "mean": 2.35, "tensor": [[2.36, 0, 0], [0, 2.36, 0], [0, 0, 2.34]]}, {"site": "P", "mean": -3.22, "tensor": [[-3.24, 0, 0], [0, -3.24, 0], [0, 0, -3.18]]}, {"site": "O", "mean": -3.0, "tensor": [[-3.19, 0, 0], [0, -3.19, 0], [0, 0, -2.61]]}], "infrared_active_frequencies_cm-1": [60, 77, 134, 168, 184, 239, 388], "permittivity_that_each_adds": [7.38, 7.17, 8.43, 0.01, 1.91, 0.19, 0.71], "other_optical_frequencies_cm-1": [77, 86, 139, 145, 261], "highest_polar_longitudinal_frequency_cm-1": 428}, "ground_state": {"method": "r²SCAN+rVV10", "program": "dft", "energy_above_hull_meV_per_atom": 0, "magnetic_order": "none"}, "notes_on_the_results": {"notes": ["Of the 25.8 that the ions add to the mean permittivity, 8.43 comes from the vibration at 134 cm⁻¹ (kinetic energy 64% P and 36% Sr), 7.38 from that at 60 cm⁻¹ (89% Sr and 11% P) and 7.17 from that at 77 cm⁻¹ (58% O and 41% Sr). The polar vibrations' mean frequency, weighted by what each adds and taken over inverse squares, is 83 cm⁻¹.", "The lowest optical vibration's kinetic energy is 89% Sr and 11% P, and the highest one's 87% O and 13% Sr.", "The structure's symmetry forbids piezoelectricity."]}, "run_times": {"this_property": ["r²SCAN+rVV10 finite-difference Γ-point phonons with their ground state (7 atoms, 100 k-points): 2.1 min on 16 vCPUs (AMD EPYC).", "r²SCAN DFPT permittivity and Born charges with their ground state (7 atoms, 100 k-points, 240-point k-mesh for the field's response in a reduced basis): 2.2 min on 4 vCPUs (AMD EPYC).", "Together these used 42 vCPU-minutes."]}}